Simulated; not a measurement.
{"material": "Pm-3m SrMg(110) on P3₁21 IrGe₄(10-11)", "family": "joints between two conductors", "design": {"substrate": "IrGe4", "film": "SrMg", "fit": 1}, "method": "One abrupt interface between two stoichiometric slabs in vacuum, at 0 K, with the film strained to the substrate. Indices are on the axes of each space group's standard setting. Each crystal was relaxed beforehand in r²SCAN+rVV10 in VASP. The learned potential PET-MAD ranked its faces and endings, and with D3 chose the arrangement, and but for magnetic metals and some other magnets set the film's thinning and inner displacements and each slab's far face, which DFT holds as they are. r²SCAN+rVV10 in our DFT code (PAW, 480 eV, dipole correction) relaxed up to 6 Å on each side of the interface, and the same atoms of each slab alone, for up to three pairs of endings. The values are those of the pair with the highest work of separation less the cost of its two cuts, which is the potential's less what the bare slabs gain in DFT.", "check_against_measurements": {"summary": "The works were compared with published values for 30 pairs. The 6 pairs of solid elements, whose values rest on estimated surface energies, were 0.27 J/m² off (root mean square), but the 24 of a metal on a carbide, nitride or boride, mostly measured as liquid drops and then raised by 28% (the median by which the solid metals' calculated surface energies exceed their liquids' measured surface tensions), were 1.3 J/m² too high on average, and their differences hardly beat predicting none (1.15 against 1.26 J/m²). The work functions of 41 faces, nearly all of elements, were 0.31 eV off, and 0.11 eV too low on average. Works between other compounds, and the distance, are unchecked. About a fifth of the library was added after this comparison: most of its magnets, ordered alloys and semimetals, every crystal of over 24 atoms, and those with Pr, Nd or a noble gas.", "properties": {"work of separation": {"bar": "missed, with an error in a change of 1.18 J/m², against a bar of 0.45 and 1.44 for predicting no change", "least_change_taken_as_resolved": "1.45 J/m²"}, "contact potential": {"bar": "missed, with an error in a change of 0.41 eV, against a bar of 0.30 and 0.82 for predicting no change", "least_change_taken_as_resolved": "0.45 eV"}}}, "warnings": ["Nothing tests how far the two crystals would react in time, or whether this interface could be grown. Other faces, endings or oxygen contents can give very different values."], "caution": "Some of these results are doubtful; see the notes after them.", "substrate": {"formula": "IrGe4", "space_group": "P3_121", "lattice_lengths_A": [6.206, 6.206, 7.779], "face": "(10-11)", "cells_in_the_ending": 1, "outer_planes_before_relaxing": "Ge₃, Ge at 0.5 Å, Ir₃ at 1.1 Å, Ge at 1.7 Å", "on_the_relaxed_bare_face": "each element's outermost atom lies at a depth of 0.0 Å for Ge and 1.0 Å for Ir", "bare_work_function_eV": 4.65}, "film": {"formula": "SrMg", "space_group": "Pm-3m", "lattice_lengths_A": [4.179, 4.179, 4.179], "face": "(110)", "cells_in_the_ending": 1, "outer_planes_before_relaxing": "SrMg, SrMg at 3.0 Å", "on_the_relaxed_bare_face": "each element's outermost atom lies at a depth of 0.0 Å for Sr and 0.3 Å for Mg", "note": "The lattice lengths are the unstrained crystal's, and the bare levels the strained film's.", "bare_work_function_eV": 3.07}, "fit": "5 cells of SrMg(110) on 2 of IrGe₄(10-11), with [1-12] along [2-1-1-3], in 117.4 Å² and 130 atoms; the film is strained by −0.2% and −4.8% in the plane and +1.5% along its normal", "values": {"work_of_separation_J_per_m2": 2.06, "shortest_distance_across_A": 2.62, "contact_potential_eV": -1.57}, "standard_errors": {}, "definitions": {"work_of_separation_J_per_m2": "The energy to part the interface into two relaxed slabs, with the film still strained.", "shortest_distance_across_A": "The shortest distance between an atom of the substrate and one of the film.", "contact_potential_eV": "The film's work function less the substrate's, on the bare faces that join."}, "search": ["the learned potential PET-MAD, with D3's dispersion, relaxed 32 placings of 2 pairs of endings, and has a work of separation of 1.96 J/m² for this one", "IrGe₄ ends, before relaxing and in one cell of its face, in Ge₃, Ge at 0.5 Å, Ir₃ at 1.1 Å, Ge at 1.7 Å", "SrMg ends, before relaxing and in one cell of its face, in SrMg, SrMg at 3.0 Å"], "other_endings": ["in the same DFT with IrGe₄ ending in Ge₄, Ge₃ at 1.2 Å, Ge at 1.6 Å, Ir₃ at 2.2 Å, which ranks 0.27 J/m² behind: contact potential −1.72 eV and work of separation 1.77 J/m², with a bare work function of 4.80 eV for IrGe₄ and Mg–Ge nearest across (its joined cell's furthest atom, of Mg, moved 0.90 Å)"], "bonding": "shortest distance across 2.62 Å (Mg–Ge, the film's atom first); contacts within 1.17 times their covalent radii and 0.7 Å of both atoms' shortest: Mg–Ge 11.1 per nm² at 2.62–3.01 Å, Mg–Ir 2.6 per nm² at 2.85–2.98 Å, Sr–Ge 12.8 per nm² at 2.93–3.66 Å, Sr–Ir 4.3 per nm² at 3.15–3.33 Å", "structure": {"cell_A": [[3.103, 9.455, 0.0], [-12.412, 0.0, 0.0], [0.0, 0.0, 38.4]], "symbols": "Ge Ge Ge Ge Ge Ge Ge Ge Ir Ir Ir Ge Ge Ge Ge Ge Ge Ge Ge Ge Ge Ge Ge Ir Ir Ir Ge Ge Ge Ge Ge Ge Ge Ge Ge Ge Ge Ge Ir Ir Ir Ge Ge Ge Ge Ge Ge Ge Ge Ge Ge Ge Ge Ir Ir Ir Ge Ge Ge Ge Ge Ge Ge Ge Ge Ge Ge Ge Ir Ir Ir Ge Ge Ge Ge Ge Ge Ge Ge Ge Ge Ge Ge Ir Ir Ir Ge Ge Ge Ge Sr Mg Sr Mg Sr Mg Sr Mg Sr Mg Sr Mg Sr Mg Sr Mg Sr Mg Sr Mg Sr Mg Sr Mg Sr Mg Sr Mg Sr Mg Sr Mg Sr Mg Sr Mg Sr Mg Sr Mg", "substrate_atoms": 90, "positions_from_the_learned_potential_A": [[-5.51, 6.22, 7.65], [-2.95, 8.84, 7.61], [-6.63, 8.54, 8.1], [-2.06, 1.26, 7.74], [-3.05, 6.46, 8.81], [-4.39, 3.15, 9.37], [-7.3, 4.59, 9.15], [-6.16, 1.35, 9.51], [-8.29, 8.57, 10.11], [-5.05, 5.45, 10.14], [-2.15, 2.45, 10.18], [-2.88, 0.07, 10.43], [-7.14, 6.59, 11.04], [-4.28, 7.71, 11.01], [-2.85, 4.74, 11.2], [-5.36, 0.25, 12.31], [-3.58, 2.27, 12.3], [-6.94, 2.28, 12.3], [-5.42, 4.32, 12.33], [-5.97, 9.37, 13.45], [-7.4, 6.29, 13.56], [-4.03, 7.41, 13.58], [-2.97, 4.5, 13.92], [-2.12, 2.18, 14.45], [-8.17, 8.53, 14.52], [-5.22, 5.43, 14.6], [-6.08, 3.09, 15.17], [-0.94, 0.19, 15.46], [-4.28, 1.3, 15.52], [-5.98, 7.69, 15.62], [-2.3, 3.28, 16.69], [-6.74, 5.28, 16.69], [-3.79, 5.35, 16.68], [-8.5, 7.41, 16.78], [-6.03, 2.8, 17.86], [-4.29, 9.37, 18.04], [-4.1, 0.95, 18.04], [-6.1, 7.57, 18.29], [-5.25, 5.18, 18.69], [-1.93, 2.16, 18.84], [-8.32, 8.49, 19.02], [-3.12, 6.15, 19.49], [-4.15, 3.07, 19.52], [-7.46, 4.49, 19.7], [-6.91, 0.2, 20.58], [0.69, 6.22, 7.65], [-9.16, 8.84, 7.61], [-0.42, 8.54, 8.1], [-8.26, 1.26, 7.74], [-9.26, 6.46, 8.81], [-10.6, 3.15, 9.37], [-1.09, 4.59, 9.15], [0.05, 1.35, 9.51], [-2.09, 8.57, 10.11], [1.16, 5.45, 10.14], [-8.35, 2.45, 10.18], [-9.09, 0.07, 10.43], [-0.94, 6.59, 11.04], [1.93, 7.71, 11.01], [-9.06, 4.74, 11.2], [-11.57, 0.25, 12.31], [-9.79, 2.27, 12.3], [-0.73, 2.28, 12.3], [0.78, 4.32, 12.33], [0.23, 9.37, 13.45], [-1.19, 6.29, 13.56], [2.17, 7.41, 13.58], [-9.18, 4.5, 13.92], [-8.33, 2.18, 14.45], [-1.97, 8.53, 14.52], [0.98, 5.43, 14.6], [0.13, 3.11, 15.17], [-7.15, 0.18, 15.46], [-10.49, 1.3, 15.54], [0.24, 7.7, 15.64], [-8.56, 3.27, 16.72], [-0.51, 5.32, 16.7], [-10.01, 5.37, 16.71], [-2.26, 7.38, 16.76], [0.27, 2.88, 17.89], [1.87, 9.3, 18.03], [-10.27, 1.02, 18.11], [0.11, 7.52, 18.54], [0.96, 5.19, 18.71], [-8.18, 2.18, 18.93], [-2.15, 8.42, 19.01], [-9.32, 6.29, 19.72], [-10.28, 3.33, 19.82], [-1.28, 4.45, 19.75], [-0.09, 1.0, 20.17], [-0.5, 1.23, 30.79], [-9.5, 0.28, 30.61], [-10.12, 2.17, 27.75], [-9.18, 8.79, 27.84], [-0.56, 1.16, 24.71], [-9.71, 0.1, 24.9], [-9.66, 1.04, 21.63], [-9.24, 8.28, 21.78], [-2.98, 8.79, 30.79], [0.43, 7.85, 30.61], [-3.29, 0.28, 27.75], [-2.35, 6.9, 27.84], [-3.17, 8.94, 24.65], [0.2, 8.15, 24.52], [-3.36, 0.54, 21.22], [-2.61, 7.57, 21.7], [-8.57, 6.9, 30.79], [-5.16, 5.95, 30.61], [-5.78, 7.84, 27.75], [-7.94, 5.01, 27.84], [-8.79, 6.8, 24.87], [-5.15, 6.02, 24.77], [-6.13, 6.87, 21.31], [-8.85, 4.61, 22.07], [-1.74, 5.01, 30.79], [-10.74, 4.06, 30.61], [1.05, 5.95, 27.75], [-1.11, 3.12, 27.84], [-1.57, 5.12, 24.97], [-10.71, 3.79, 24.45], [0.51, 6.2, 21.67], [-0.08, 3.05, 21.84], [-7.33, 3.12, 30.79], [-3.91, 2.17, 30.61], [-4.53, 4.06, 27.75], [-6.7, 1.23, 27.84], [-7.28, 3.17, 24.86], [-3.89, 2.13, 24.75], [-3.44, 4.32, 22.1], [-6.31, 2.65, 21.34]], "relaxed_positions_A": [[-5.51, 6.22, 7.65], [-2.95, 8.84, 7.61], [-6.63, 8.54, 8.1], [-2.06, 1.26, 7.74], [-3.05, 6.46, 8.81], [-4.39, 3.15, 9.37], [-7.3, 4.59, 9.15], [-6.16, 1.35, 9.51], [-8.29, 8.57, 10.11], [-5.05, 5.45, 10.14], [-2.15, 2.45, 10.18], [-2.88, 0.07, 10.43], [-7.14, 6.59, 11.04], [-4.28, 7.71, 11.01], [-2.85, 4.74, 11.2], [-5.36, 0.25, 12.31], [-3.58, 2.27, 12.3], [-6.94, 2.28, 12.3], [-5.42, 4.32, 12.33], [-5.97, 9.37, 13.45], [-7.4, 6.29, 13.56], [-4.03, 7.41, 13.58], [-2.97, 4.5, 13.92], [-2.12, 2.18, 14.45], [-8.17, 8.53, 14.52], [-5.22, 5.43, 14.6], [-6.07, 3.09, 15.18], [-0.94, 0.18, 15.49], [-4.27, 1.3, 15.52], [-5.98, 7.7, 15.62], [-2.33, 3.29, 16.68], [-6.69, 5.29, 16.7], [-3.81, 5.39, 16.7], [-8.5, 7.43, 16.79], [-6.02, 2.81, 17.87], [-4.28, 9.38, 18.01], [-4.08, 0.93, 18.04], [-6.07, 7.59, 18.37], [-5.24, 5.2, 18.75], [-1.94, 2.19, 18.86], [-8.31, 8.51, 19.04], [-3.11, 6.18, 19.52], [-4.15, 3.07, 19.53], [-7.5, 4.54, 19.61], [-6.94, 0.2, 20.53], [0.69, 6.22, 7.65], [-9.16, 8.84, 7.61], [-0.42, 8.54, 8.1], [-8.26, 1.26, 7.74], [-9.26, 6.46, 8.81], [-10.6, 3.15, 9.37], [-1.09, 4.59, 9.15], [0.05, 1.35, 9.51], [-2.09, 8.57, 10.11], [1.16, 5.45, 10.14], [-8.35, 2.45, 10.18], [-9.09, 0.07, 10.43], [-0.94, 6.59, 11.04], [1.93, 7.71, 11.01], [-9.06, 4.74, 11.2], [-11.57, 0.25, 12.31], [-9.79, 2.27, 12.3], [-0.73, 2.28, 12.3], [0.78, 4.32, 12.33], [0.23, 9.37, 13.45], [-1.19, 6.29, 13.56], [2.17, 7.41, 13.58], [-9.18, 4.5, 13.92], [-8.33, 2.18, 14.45], [-1.97, 8.53, 14.52], [0.98, 5.43, 14.6], [0.13, 3.11, 15.16], [-7.14, 0.17, 15.45], [-10.49, 1.31, 15.52], [0.23, 7.7, 15.63], [-8.6, 3.27, 16.71], [-0.48, 5.34, 16.72], [-10.02, 5.39, 16.71], [-2.26, 7.38, 16.77], [0.27, 2.91, 17.88], [1.87, 9.3, 18.04], [-10.25, 1.02, 18.1], [0.12, 7.53, 18.58], [0.98, 5.2, 18.77], [-8.18, 2.2, 18.95], [-2.14, 8.43, 19.04], [-9.32, 6.31, 19.69], [-10.33, 3.27, 19.84], [-1.26, 4.47, 19.72], [-0.03, 1.06, 20.12], [-0.49, 1.23, 30.87], [-9.49, 0.28, 30.7], [-10.11, 2.17, 27.83], [-9.17, 8.79, 27.92], [-0.57, 1.15, 24.8], [-9.71, 0.1, 24.96], [-9.65, 1.01, 21.66], [-9.24, 8.31, 21.74], [-2.98, 8.79, 30.87], [0.44, 7.85, 30.7], [-3.28, 0.28, 27.83], [-2.35, 6.9, 27.92], [-3.15, 8.88, 24.78], [0.2, 8.14, 24.56], [-3.31, 0.56, 21.25], [-2.64, 7.61, 21.72], [-8.56, 6.9, 30.87], [-5.15, 5.96, 30.7], [-5.77, 7.85, 27.83], [-7.93, 5.01, 27.92], [-8.78, 6.8, 24.9], [-5.18, 6.01, 24.84], [-6.15, 6.83, 21.37], [-8.88, 4.6, 22.03], [-1.73, 5.01, 30.87], [-10.73, 4.07, 30.7], [1.06, 5.95, 27.83], [-1.11, 3.12, 27.92], [-1.6, 5.09, 25.04], [-10.71, 3.77, 24.44], [0.48, 6.21, 21.7], [-0.13, 3.01, 21.87], [-7.32, 3.12, 30.87], [-3.91, 2.18, 30.7], [-4.53, 4.06, 27.83], [-6.69, 1.23, 27.92], [-7.28, 3.15, 24.89], [-3.89, 2.12, 24.82], [-3.45, 4.29, 22.1], [-6.35, 2.69, 21.25]], "largest_force_eV_per_A": 0.021}, "notes_on_the_results": {"warnings": ["The joined cell has rearranged, moving an atom of Ge in IrGe₄ by 1.6 Å and an atom of Mg in SrMg by 1.6 Å, and another search could end elsewhere.", "The crystals have begun to react or mix, and the values include that. These atoms have lost at least half of their shortest bonds to their own crystal, and are bonded to the other: 1 Ge of IrGe₄ (from Ge to Mg)."]}, "run_times": ["structure search with the learned potential PET-MAD and D3 (130 atoms): 220 s on 16 vCPUs (Intel Xeon).", "r²SCAN+rVV10 relaxation of a slab in our DFT code, 4 runs (90 to 130 atoms): 132 to 526 s each on 16 vCPUs (AMD EPYC, Intel Xeon).", "r²SCAN+rVV10 single point of a slab in our DFT code, 2 runs (130 atoms): 191 to 227 s each on 60 vCPUs (AMD EPYC, Intel Xeon).", "r²SCAN+rVV10 single point of a slab in our DFT code, 2 runs (90 atoms): 110 to 309 s each on 16 vCPUs (AMD EPYC, Intel Xeon).", "r²SCAN+rVV10 relaxation of a slab in our DFT code (40 atoms): 71 s on 16 vCPUs (Intel Xeon).", "r²SCAN+rVV10 single point of a slab in our DFT code (40 atoms): 161 s on 16 vCPUs (Intel Xeon)."]}